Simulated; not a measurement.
{"defect": "interstitial F", "place": "2.3 Å from the electrode's outer plane at interface 1", "stack": "monoclinic HfO₂(001) between TaC(001) electrodes", "series": ["Interstitial F, in a stack of monoclinic HfO₂(001) between TaC(001) electrodes, by its depth", "Interstitials at interface 1, in a stack of monoclinic HfO₂(001) between TaC(001) electrodes, by the element", "Interstitial F at the interface, for monoclinic HfO₂ between electrodes, by the electrode"], "model": "The clean cell has 310 atoms and an area of 132 Å², with sides of 11.5 and 11.6 Å. It repeats the electrode and the oxide with no vacuum, so it's a shorted capacitor with two interfaces, whose outer planes of metal are 19.3 Å apart. The electrode is 5 atomic planes of rock-salt TaC(001). It's strained by +1.8% and +0.5% in the plane, to fit the oxide, which has r²SCAN's lattice. The oxide has its exact formula, with no further oxygen for the electrode. From interface 1 to 2, its planes of 10 cations have 13, 17, 20, 20, 20, 18 and 12 O atoms before, between and after them. The electrode has drawn O outwards, so that the oxide's outer layers are rebuilt and have O vacancies of their own. The learned potential PET-MAD annealed its faces from 2200 K, with springs that kept the electrode whole and the layers from mixing. r²SCAN took the lowest of 2 such stacks, tried 14 local disturbances on it (none of the last round lowered it by over 0.06 eV), and relaxed its atoms and period. It is one model, and a real interface has many structures. ", "method": "Plane-wave PAW DFT, with waves that fade out about a cutoff of 510 eV and end at 561, a shifted 2×2×1 k-mesh and 0.2 eV of Gaussian smearing, extrapolated to none. The meta-GGA r²SCAN relaxed all the atoms. The screened hybrid HSE06, the meta-GGA LAK and the GGA PBEsol are single points on its structures. Each functional's last run had a search for lower electronic states, and a free spin unless a note says otherwise. A hybrid gives the oxide the widest gap of these, and is the least suited to the metal. The learned potential PET-MAD tried it in 14 voids of this region, and relaxed 29 more starts around the best. r²SCAN relaxed 3 of the resulting forms. Before r²SCAN's lowest form was chosen, another learned potential relaxed 64 distortions of the best so far, which gave no new form to try. The lattice is the clean stack's. Every formation energy includes r²SCAN's step to a 4×4×1 mesh, which is +0.00 eV. The oxide's band edges are its bulk's in the same functional, lined up by the potential at its inner atoms. The cell is neutral, so any charge on the defect comes from the electrodes, whose Fermi level sets it. Every value is for this cell's 7.5 × 10¹³ defects per cm², with no correction to a lone defect. Inside the oxide that density favours smaller charges, lowers a positive defect's levels and raises a negative one's. No value has vibrations or temperature.", "known_errors": "Against 10 measured barriers for electrons, in stacks with stoichiometric interfaces, HSE06 was 1.34 eV off on average (42% of their size), mostly too low. That failed our check, as it did no better between like cases than predicting no change. Against 8 measured barriers for electrons, in stacks with oxidised interfaces, HSE06 was 0.80 eV off on average (25% of their size), mostly too low. That failed our check, as it did no better between like cases than predicting no change. A defect's shift of the barrier had the measured sign in 9 of 9 cases in HSE06, as a median over sites, though 7 of those medians were under 0.1 eV. No formation energy or size of a shift was checked. Where this model's barriers differ from a real gate's, a defect inside the oxide can take another charge there, and its energy differs by about its charge times that. In r²SCAN, doubling the cell's area (at one k-point) lowered the formation energies of charged defects inside the oxide by 0.07 to 0.21 eV in HfO₂ (four cases, averaging 3.5% of their mean size) and by 0.4 to 0.5 eV in SiO₂ (three, 23%). It moved two in amorphous Al₂O₃ by −0.1 and +0.7 eV, the second of which had rebuilt the small cell's glass, and two at an interface by up to 0.06 eV. A harder search, from other random starts, agreed within 0.02 eV in 22 of 23 sampled cases, and lowered one O vacancy in a glass by 1.4 eV (23%). Both used only PET-MAD. Further starts from another learned potential lowered 5 of 50 cases by over 0.1 eV, by a median of 0.4 eV (19%) and up to 4.8, and the method says whether this case had those. No search annealed, so a lower form can still be missed, above all in a glass.", "conventions": "A formation energy exchanges atoms with F₂ molecules. Edges and peaks count from the Fermi level, and the near atoms' places from the defect, with z rising through the oxide from interface 1 to 2. The barrier runs from the Fermi level to the oxide's conduction edge. The bands' shift fades towards a far electrode because the two are shorted. The barrier's shift follows that of the bands back to the nearer interface, and a positive one raises the electrode's effective work function. A peak is one in the density of Kohn–Sham states on the oxide's atoms near the defect, between −5 and +2.8 eV, and isn't a charge transition level. An orbital of both spins that lay wholly on those atoms would count as two states.", "formation_energy_eV": {"HSE06": -4.27, "LAK": -4.8, "r²SCAN": -4.59, "PBEsol": -4.18}, "shift_of_that_barrier_eV": {"HSE06": 0.19, "LAK": 0.19, "r²SCAN": 0.18, "PBEsol": 0.16}, "agreement_of_the_functionals": {"formation_energy": "the same sign in all, with a spread of 0.62 eV, or 14% of its mean size", "shift_of_the_barrier": "the same sign in all, with a spread of 0.03 eV, or 17% of its mean size"}, "relaxed_structure": {"r²SCAN": {"bonds_angstrom": {"F311": {"Hf145": 2.17, "Hf147": 2.26, "Ta119": 2.61}}, "new_bonds_between_host_atoms_angstrom": {"O131–Hf142": 2.21, "Hf147–O161": 2.6}, "broken_bonds_angstrom": {"O137–Hf148": 3.09}, "largest_move_of_a_host_atom_angstrom": {"within 5 Å": 1.16, "beyond": 0.2}, "near_atoms_angstrom": {"F311": [0.0, 0.0, 0.0], "Hf145": [0.9, 1.95, 0.35], "Hf147": [-2.05, 0.3, 0.91], "O131": [-1.43, 1.96, -0.13], "O156": [-0.83, -1.13, 2.1], "O155": [2.03, 0.24, 1.5], "Ta119": [0.88, -0.41, -2.43], "O161": [-0.15, 1.48, 2.23], "O140": [1.49, -2.24, 0.2], "C115": [-1.27, -0.75, -2.3], "C127": [0.54, 1.87, -2.19], "Hf141": [-0.09, -2.76, 1.13], "Ta130": [-1.68, 1.54, -2.34], "Hf171": [0.83, -0.14, 3.18], "O132": [-1.42, -2.98, -0.24], "O137": [-3.39, -0.76, -0.12], "Hf150": [2.92, -1.55, 1.29]}}}, "electrons": {"HSE06": {"those_edges_as_the_layer_of_defects_shifts_them_eV": {"valence": -4.69, "conduction": 0.99}, "peaks_that_it_adds_in_that_gap": "none found", "bader_electrons_gained_by_the_electrode": -0.48, "bader_charges": {"F311": -0.83, "Hf145": 2.75, "Hf147": 2.73, "Ta119": 2.04}, "their_changes_from_the_clean_stack": {"Hf145": 0.01, "Hf147": 0.04, "Ta119": 0.05}, "spin_on_the_near_atoms_muB": 0.0, "shift_of_the_oxide's_bands_eV_by_distance_from_that_interface": {"5 Å": 0.13, "8 Å": 0.12, "10 Å": 0.1, "13 Å": 0.07, "15 Å": 0.04}}, "LAK": {"those_edges_as_the_layer_of_defects_shifts_them_eV": {"valence": -4.05, "conduction": 0.75}, "peaks_that_it_adds_in_that_gap": "none found", "bader_electrons_gained_by_the_electrode": -0.48, "bader_charges": {"F311": -0.83, "Hf145": 2.75, "Hf147": 2.73, "Ta119": 2.16}, "their_changes_from_the_clean_stack": {"Hf145": 0.01, "Hf147": 0.04, "Ta119": 0.05}, "spin_on_the_near_atoms_muB": 0.0, "shift_of_the_oxide's_bands_eV_by_distance_from_that_interface": {"5 Å": 0.13, "8 Å": 0.12, "10 Å": 0.09, "13 Å": 0.06, "15 Å": 0.04}}, "r²SCAN": {"oxide_edges_nearest_the_defect_in_the_clean_stack_eV": {"valence": -4.0}, "those_edges_as_the_layer_of_defects_shifts_them_eV": {"valence": -3.89, "conduction": 0.7}, "peaks_that_it_adds_in_that_gap": [{"eV": -3.58, "state": "filled", "states_on_the_near_atoms": 0.5, "mostly_on": ["O155", "O140", "F311", "O131"]}], "bader_electrons_gained_by_the_electrode": -0.47, "bader_charges": {"F311": -0.82, "Hf145": 2.7, "Hf147": 2.68, "Ta119": 2.02}, "their_changes_from_the_clean_stack": {"Hf145": 0.01, "Hf147": 0.04, "Ta119": 0.05}, "spin_on_the_near_atoms_muB": 0.0, "shift_of_the_oxide's_bands_eV_by_distance_from_that_interface": {"5 Å": 0.12, "8 Å": 0.11, "10 Å": 0.09, "13 Å": 0.06, "15 Å": 0.04}}, "PBEsol": {"those_edges_as_the_layer_of_defects_shifts_them_eV": {"valence": -3.41, "conduction": 0.56}, "peaks_that_it_adds_in_that_gap": [{"eV": -3.19, "state": "filled", "states_on_the_near_atoms": 0.5, "mostly_on": ["O155", "F311", "O140"]}], "bader_electrons_gained_by_the_electrode": -0.43, "bader_charges": {"F311": -0.79, "Hf145": 2.58, "Hf147": 2.57, "Ta119": 1.88}, "their_changes_from_the_clean_stack": {"Hf145": 0.01, "Hf147": 0.04, "Ta119": 0.05}, "spin_on_the_near_atoms_muB": 0.0, "shift_of_the_oxide's_bands_eV_by_distance_from_that_interface": {"5 Å": 0.11, "8 Å": 0.1, "10 Å": 0.08, "13 Å": 0.05, "15 Å": 0.03}}}, "run_times": ["survey of an interstitial's places with the learned potential PET-MAD (311 atoms): 248 s on 16 vCPUs (AMD EPYC).", "search of the defect's forms with the learned potential PET-MAD (311 atoms): 483 s on 16 vCPUs (AMD EPYC).", "relaxation with r²SCAN, 4 runs (310 to 311 atoms): 148 to 1,072 s each on 32 vCPUs (AMD EPYC, AMD EPYC 9755, Intel Xeon).", "single point with r²SCAN, 4 runs (310 to 311 atoms): 524 to 3,415 s each on 32 vCPUs (AMD EPYC, AMD EPYC 9755, Intel Xeon).", "relaxations with a learned potential, and not DFT (311 atoms): 14 s on one shared H100.", "single point with HSE06 (310 atoms): 305 s on one H200.", "single point with HSE06 (311 atoms): 374 s on one H100.", "single point with LAK, 2 runs (310 to 311 atoms): 1,358 to 1,893 s each on 32 vCPUs (AMD EPYC).", "single point with PBEsol, 2 runs (310 to 311 atoms): 994 to 3,006 s each on 32 vCPUs (AMD EPYC, AMD EPYC 9755)."]}